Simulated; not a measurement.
{"formula": "TlMnGeSe3", "space_group": "P2_1/m", "property": "altermagnetism and spin splitting", "method": {"name": "r²SCAN+rVV10", "program": "dft", "known_error": "Its classing of a given order agreed with a second analysis for all 137 antiferromagnets in our tests, so it is as sure as the calculated order and structure."}, "notes": ["These values belong to the calculated collinear order, which may well not be the real one, and another order would have others.", "In the calculated order, spins are opposed in all of the Mn–Mn pairs at 3.34 Å and in none at 3.60 Å. The real crystal's pattern can be another.", "The values leave out spin–orbit coupling.", "The remaining notes are on the crystal's structure and ground state.", "Without a U, r²SCAN+rVV10 can turn an insulating sulfide or selenide with moments into a metal, as r²SCAN did GaV₄S₈ in our tests, though most such metals had no gap in HSE06 either.", "r²SCAN+rVV10 can give a metal moments that are too large, or that the real one lacks, and can choose the wrong order."], "caution": "The crystal's structure or ground state is in some doubt; see the notes after the results.", "structure": {"cell": {"a": 8.172, "b": 3.6, "c": 11.272, "beta": 112.69}, "sites": [["Tl", "2e", 0.2263, 0.25, 0.2662], ["Mn", "2e", 0.6065, 0.25, 0.1322], ["Ge", "2e", 0.1391, 0.25, 0.5547], ["Se", "2e", 0.1563, 0.25, 0.7754], ["Se", "2e", 0.6237, 0.25, 0.9071], ["Se", "2e", 0.6522, 0.25, 0.447]], "relaxed_in": "r²SCAN+rVV10", "starting_structure": "a calculated one from the Alexandria database"}, "values": {"is_altermagnet": false, "largest_spin_moment_within_a_sphere_μB": 3.94}, "ground_state": {"method": "r²SCAN+rVV10", "program": "dft", "energy_above_hull_meV_per_atom": 56, "magnetic_order": "antiferromagnetic"}, "notes_on_the_results": {"notes": ["It isn't an altermagnet, since a translation takes one spin's atoms to the other's, which makes the two spins' bands the same at every k-point. None of the orders that were searched is one.", "The remaining notes are on the crystal's structure and ground state.", "The crystal's relaxation moved far from the starting structure."]}}